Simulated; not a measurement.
{"material": "amorphous Ti₀.₈Y₀.₂O₁.₆₃N₀.₁₈ on 4H-SiC", "family": "amorphous insulators on GaN and silicon carbide", "design": {"channel": "4H-SiC", "host": "Ti", "guest": "Y", "share": 0.2, "nitrogen": 0.1}, "what": "one cell of amorphous Ti₀.₈Y₀.₂O₁.₆₃N₀.₁₈", "formula": "Ti30Y7N7O60", "method": "Quenched from the melt with the learned potential PET-MAD, which also gave the vibrations, and relaxed with its cell in r²SCAN (our DFT code). The gap with vibrations is from one snapshot, so its difference from the gap at rest is noisy. A gap is at Γ. It passes over one filled level for every 20 anions, and up to as many empty ones that are spread over fewer than ten atoms. The optical permittivity is from r²SCAN in VASP.", "check_against_measurements": {"summary": "Barriers for holes were compared with 18 photoemission values from three groups, mostly of simple oxides on GaN. A change of insulator within one group's values was 0.63 eV off, against 1.03 eV for predicting no change, but among the metal oxides alone it was hardly better than predicting no change. Barriers for electrons failed the same check (1.6 eV off, no better than no change), and oxynitrides, the interface's own dipole and the other properties are unchecked.", "properties": {"barrier for holes": {"bar": "missed, with an error in a change of 0.63 eV, where 0.5 was allowed and predicting no change gives 1.03", "least_change_taken_as_resolved": "0.65 eV"}}, "failed": {"barrier for electrons": "an error in a change of 1.63 eV, against a bar of 0.50 and 1.60 for predicting no change"}}, "known_limit": "Against 12 measured cases on GaN and SiC, ten of this method's conduction edges were within about 0.8 eV, as often high as low. MgO's was about 3 eV too low, and that of an oxide of Al and Ti 1.5 eV too high. So a change in the barrier for electrons between insulators was no better than predicting none.", "caveats": ["By our own rule, a cell is partly crystallised if its cations' strongest Bragg peak is over half a perfect crystal's. Glassy ones have 0.15 to 0.4 of it, and some lie between.", "The hybrid's gaps of these glasses can miss those of real films by about 2 eV either way. Silica's is 9.9 eV against a measured 8.9 (Afanas'ev and Stesmans, 2000), and MgO's barriers on GaN are 2.3 eV for holes and 0.1 for electrons, against a measured 1.2 and 2.8 (Supardan and colleagues, 2019)."], "quench_ps": 13.8, "partly_crystallised": false, "gap_ev": {"r2scan": 2.748, "hse06": 3.774, "dielectric_dependent_pbe0": 4.117, "dielectric_dependent_pbe0_with_vibrations": 3.982}, "cations": {"Ti": {"anions_around": 5.167, "median_bond_angstrom": 1.932}, "Y": {"anions_around": 6.857, "median_bond_angstrom": 2.303}}, "largest_force_left_ev_angstrom": 0.034, "structure_from_learned_potential": {"lattice_angstrom": [[11.153, 0.0, 0.0], [0.0, 11.153, 0.0], [0.0, 0.0, 11.153]], "sites_fractional": [["O", 0.989, 0.0945, 0.1049], ["O", 0.083, 0.4584, 0.4193], ["O", 0.6826, 0.7944, 0.3423], ["O", 0.8088, 0.5968, 0.9762], ["O", 0.0214, 0.281, 0.2445], ["O", 0.4921, 0.6289, 0.2355], ["Y", 0.2546, 0.5459, 0.7373], ["Y", 0.9675, 0.4831, 0.258], ["Ti", 0.8398, 0.5426, 0.8158], ["O", 0.1399, 0.5907, 0.8938], ["Ti", 0.9784, 0.5205, 0.5535], ["O", 0.4776, 0.2766, 0.5674], ["N", 0.5805, 0.5391, 0.9995], ["Ti", 0.2028, 0.052, 0.7634], ["Y", 0.5542, 0.9397, 0.638], ["O", 0.3256, 0.1513, 0.7901], ["Ti", 0.5795, 0.172, 0.4785], ["O", 0.3135, 0.0656, 0.2747], ["O", 0.8907, 0.7218, 0.8145], ["O", 0.5218, 0.3262, 0.8402], ["Ti", 0.2076, 0.4933, 0.009], ["Ti", 0.827, 0.7659, 0.967], ["Ti", 0.5317, 0.6154, 0.5912], ["O", 0.0999, 0.6272, 0.6019], ["O", 0.2563, 0.6419, 0.0812], ["N", 0.5305, 0.1863, 0.3215], ["Ti", 0.4641, 0.0215, 0.3234], ["O", 0.3537, 0.4466, 0.1018], ["O", 0.5817, 0.0059, 0.1983], ["N", 0.058, 0.1247, 0.7203], ["Ti", 0.8647, 0.775, 0.6576], ["O", 0.2391, 0.3875, 0.6119], ["O", 0.7384, 0.564, 0.2339], ["O", 0.9976, 0.3714, 0.6219], ["Y", 0.9635, 0.1069, 0.3157], ["O", 0.6687, 0.8195, 0.9452], ["Ti", 0.6646, 0.2731, 0.7258], ["N", 0.8112, 0.2193, 0.801], ["O", 0.849, 0.7582, 0.4849], ["Ti", 0.1608, 0.7896, 0.6097], ["O", 0.8875, 0.9238, 0.2911], ["O", 0.6676, 0.0148, 0.4675], ["O", 0.5943, 0.6515, 0.7535], ["Y", 0.1833, 0.7721, 0.9539], ["Ti", 0.227, 0.9182, 0.3165], ["Ti", 0.3932, 0.7273, 0.4193], ["Ti", 0.9695, 0.8146, 0.1846], ["O", 0.8566, 0.5907, 0.649], ["O", 0.9928, 0.6731, 0.2419], ["O", 0.462, 0.8722, 0.7993], ["Ti", 0.4282, 0.5969, 0.0758], ["O", 0.9476, 0.431, 0.8374], ["Ti", 0.7546, 0.6454, 0.3903], ["Ti", 0.7106, 0.4697, 0.0938], ["O", 0.2399, 0.789, 0.452], ["N", 0.6121, 0.367, 0.1805], ["O", 0.8737, 0.5268, 0.424], ["O", 0.4023, 0.6068, 0.881], ["O", 0.4578, 0.0478, 0.4937], ["O", 0.2722, 0.2974, 0.4101], ["O", 0.8057, 0.7892, 0.1288], ["O", 0.4544, 0.7682, 0.037], ["Ti", 0.9656, 0.2723, 0.7699], ["Ti", 0.6517, 0.1787, 0.1896], ["O", 0.0872, 0.4209, 0.0875], ["O", 0.1406, 0.872, 0.1919], ["O", 0.4474, 0.4119, 0.3577], ["Y", 0.6076, 0.8174, 0.1582], ["O", 0.8544, 0.3729, 0.0947], ["Ti", 0.7858, 0.9084, 0.4242], ["Y", 0.3676, 0.2808, 0.2271], ["O", 0.9959, 0.8148, 0.0144], ["O", 0.2668, 0.3921, 0.8816], ["O", 0.7012, 0.2546, 0.5731], ["O", 0.2071, 0.9667, 0.6239], ["O", 0.7807, 0.1712, 0.2729], ["O", 0.616, 0.1051, 0.764], ["Ti", 0.3751, 0.2647, 0.8973], ["O", 0.2353, 0.7558, 0.7443], ["N", 0.628, 0.5633, 0.4564], ["Ti", 0.0089, 0.0483, 0.9509], ["O", 0.8663, 0.9846, 0.9017], ["Ti", 0.9871, 0.2808, 0.0856], ["O", 0.3769, 0.2072, 0.0425], ["O", 0.1116, 0.9838, 0.4061], ["O", 0.4484, 0.4899, 0.6767], ["O", 0.7395, 0.8679, 0.6643], ["O", 0.0295, 0.2195, 0.9279], ["Ti", 0.5429, 0.4988, 0.839], ["Ti", 0.1358, 0.3247, 0.4946], ["Ti", 0.0443, 0.0354, 0.5655], ["Ti", 0.7338, 0.0883, 0.882], ["O", 0.0105, 0.8612, 0.6375], ["Ti", 0.5219, 0.7552, 0.88], ["O", 0.6885, 0.1445, 0.0232], ["O", 0.7035, 0.4432, 0.7816], ["O", 0.379, 0.5761, 0.4924], ["O", 0.4048, 0.8565, 0.3042], ["O", 0.8962, 0.0175, 0.5029], ["Ti", 0.571, 0.4933, 0.301], ["O", 0.0527, 0.1846, 0.4817], ["Ti", 0.3811, 0.393, 0.5179], ["N", 0.4893, 0.7704, 0.5414], ["O", 0.1544, 0.975, 0.907]]}, "structure_after_r2scan": {"lattice_angstrom": [[11.454, 0.04, 0.071], [0.04, 10.993, -0.086], [0.071, -0.086, 10.967]], "sites_fractional": [["O", 0.9783, 0.0743, 0.1141], ["O", 0.0902, 0.4593, 0.4193], ["O", 0.6903, 0.7997, 0.3606], ["O", 0.8003, 0.606, 0.9745], ["O", 0.0122, 0.2772, 0.2374], ["O", 0.4808, 0.6283, 0.2527], ["Y", 0.2601, 0.5498, 0.7407], ["Y", 0.9873, 0.4835, 0.2542], ["Ti", 0.8369, 0.5431, 0.8179], ["O", 0.1449, 0.5901, 0.8996], ["Ti", 0.977, 0.5205, 0.5471], ["O", 0.4713, 0.2594, 0.5784], ["N", 0.5755, 0.5411, 0.0056], ["Ti", 0.2014, 0.0579, 0.7632], ["Y", 0.5567, 0.9367, 0.6339], ["O", 0.3303, 0.146, 0.7922], ["Ti", 0.5758, 0.1708, 0.473], ["O", 0.3091, 0.0652, 0.2683], ["O", 0.8915, 0.7218, 0.8131], ["O", 0.5266, 0.3253, 0.8409], ["Ti", 0.2143, 0.4912, 0.0128], ["Ti", 0.8201, 0.7823, 0.9599], ["Ti", 0.5269, 0.616, 0.5908], ["O", 0.0925, 0.6299, 0.6032], ["O", 0.2601, 0.645, 0.0856], ["N", 0.5253, 0.1825, 0.314], ["Ti", 0.4578, 0.0176, 0.3119], ["O", 0.3513, 0.4479, 0.1154], ["O", 0.5818, 0.9956, 0.1943], ["N", 0.0713, 0.1418, 0.7078], ["Ti", 0.8772, 0.7695, 0.6505], ["O", 0.241, 0.3859, 0.6219], ["O", 0.7178, 0.5884, 0.2297], ["O", 0.9983, 0.3741, 0.62], ["Y", 0.9501, 0.1105, 0.3208], ["O", 0.6644, 0.818, 0.9451], ["Ti", 0.6608, 0.2774, 0.7169], ["N", 0.808, 0.2214, 0.7844], ["O", 0.8708, 0.747, 0.4794], ["Ti", 0.1602, 0.7889, 0.6078], ["O", 0.8906, 0.9184, 0.307], ["O", 0.6756, 0.0272, 0.4803], ["O", 0.5873, 0.6559, 0.7518], ["Y", 0.1811, 0.777, 0.9628], ["Ti", 0.225, 0.9164, 0.3087], ["Ti", 0.3879, 0.7203, 0.4138], ["Ti", 0.9682, 0.8265, 0.1875], ["O", 0.856, 0.5864, 0.6473], ["O", 0.9871, 0.677, 0.2283], ["O", 0.4648, 0.8783, 0.8022], ["Ti", 0.4257, 0.6005, 0.0856], ["O", 0.942, 0.4282, 0.8454], ["Ti", 0.7599, 0.644, 0.3932], ["Ti", 0.7111, 0.4788, 0.0964], ["O", 0.2365, 0.7839, 0.4472], ["N", 0.6238, 0.3718, 0.1877], ["O", 0.8751, 0.5166, 0.4111], ["O", 0.4037, 0.6112, 0.8853], ["O", 0.4641, 0.0353, 0.4831], ["O", 0.2753, 0.2989, 0.4143], ["O", 0.8099, 0.8067, 0.1244], ["O", 0.4605, 0.7696, 0.0497], ["Ti", 0.9613, 0.2719, 0.7692], ["Ti", 0.6485, 0.1724, 0.1857], ["O", 0.0933, 0.4099, 0.0799], ["O", 0.1439, 0.865, 0.1795], ["O", 0.4606, 0.4008, 0.3722], ["Y", 0.6182, 0.8037, 0.1684], ["O", 0.8598, 0.3893, 0.0982], ["Ti", 0.7887, 0.911, 0.4505], ["Y", 0.3649, 0.2801, 0.2312], ["O", 0.9944, 0.8372, 0.0068], ["O", 0.28, 0.3924, 0.8861], ["O", 0.6904, 0.2707, 0.5601], ["O", 0.2046, 0.9676, 0.6221], ["O", 0.771, 0.166, 0.2721], ["O", 0.6193, 0.1049, 0.7554], ["Ti", 0.3848, 0.2608, 0.8971], ["O", 0.2342, 0.7566, 0.7448], ["N", 0.6351, 0.5639, 0.4635], ["Ti", 0.996, 0.0168, 0.9639], ["O", 0.8518, 0.9734, 0.8944], ["Ti", 0.9795, 0.2827, 0.0772], ["O", 0.3908, 0.2053, 0.0443], ["O", 0.1083, 0.9791, 0.3988], ["O", 0.4506, 0.4836, 0.6788], ["O", 0.7481, 0.8637, 0.634], ["O", 0.0026, 0.1974, 0.9267], ["Ti", 0.5435, 0.5002, 0.8418], ["Ti", 0.1406, 0.3254, 0.5013], ["Ti", 0.0515, 0.0402, 0.5613], ["Ti", 0.7363, 0.0936, 0.8711], ["O", 0.013, 0.8646, 0.6382], ["Ti", 0.5171, 0.7589, 0.8855], ["O", 0.6916, 0.1528, 0.016], ["O", 0.7011, 0.4476, 0.7839], ["O", 0.3761, 0.5724, 0.4986], ["O", 0.3951, 0.8543, 0.3002], ["O", 0.9007, 0.0285, 0.5115], ["Ti", 0.5727, 0.4921, 0.3102], ["O", 0.0615, 0.1867, 0.4693], ["Ti", 0.3841, 0.3846, 0.5291], ["N", 0.4846, 0.7692, 0.5339], ["O", 0.1482, 0.9778, 0.9033]]}, "run_times": ["r²SCAN and HSE06 on the channel's crystal in our DFT code (8 atoms): 8 s on 16 vCPUs (Intel Xeon).", "melt, quench and vibrations of the glass with PET-MAD, 6 runs (104 atoms): 1,960 to 2,512 s each on 4 vCPUs (AMD EPYC).", "r²SCAN relaxation of the glass in our DFT code, 6 runs (104 atoms): 264 to 847 s each on 16 vCPUs (Intel Xeon).", "levels of the glass in our DFT code, once with HSE06 and twice with dielectric-dependent PBE0, 6 runs (104 atoms): 392 to 1,032 s each on 16 vCPUs (Intel Xeon).", "melt and quench of the insulator on the channel with PET-MAD, 10 runs (278 atoms): 1,164 to 3,029 s each on 16 vCPUs (AMD EPYC).", "r²SCAN relaxation of the stack in our DFT code, 10 runs (374 atoms): 220 to 716 s each on 16 vCPUs (Intel Xeon)."]}